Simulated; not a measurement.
{"formula": "Y3CoIn", "space_group": "P-1", "property": "orbital make-up of the electronic states", "method": {"name": "r²SCAN, with Löwdin's projections of the states", "program": "our DFT code", "known_error": "In our tests on 61 crystals, our DFT code and VASP agreed within 0.05 eV on a centre and 1 point on a share nine times in ten, but another choice of orbitals often changes a share by 10 to 60% of itself, and typically moves a centre by 0.1 eV, or by 0.3 for an early metal's d and 0.7 for a metal's p."}, "notes": ["Our DFT code projects the states on free atoms' orbitals, made orthogonal by Löwdin's method, and our own script averages over energy, so counts and shares are approximate.", "A shell's centre is the mean energy of the middle 80% of its filled states, over all its element's atoms, and its marks are the means around their 10% and 90% points. Its count includes its share of the bonds, so a formally empty shell has one too.", "Energies are from the Fermi level, and states are counted down to −12 eV, or −17 for Y 4d, In 5s and In 5p. A shell may have gaps between its marks, so its centre is a mean and needn't be a level. Weight in a distant band can pull a mark far out, and the centre too.", "Densities of states are of both spins, and are converged to about 5%, except beside narrow peaks and in dips. Those at the Fermi level are averaged over about 0.1 eV, so beside a steep edge they take in its tail.", "The rest of the states lies in shells that aren't named, such as most elements' outer s, or in no orbital, as between the atoms. Most metals' empty p shells aren't projected on, so their neighbours' counts and shares take in part of that weight.", "The d shell of Y is wide enough to take in part of the neighbours' states, so its weight in the filled states and at the Fermi level can be too high.", "These states are calculated without spin–orbit coupling, which would split In 5p.", "The remaining notes are on the crystal's structure and ground state.", "r²SCAN puts the magnetic metals Cr, Fe and Co too low in energy beside many of their compounds, so one that has been made can seem unstable, most of all where that element is among its competing phases.", "r²SCAN can give a metal moments that are too large, or that the real one lacks, and can choose the wrong order."], "caution": "The crystal's structure or ground state is in some doubt; see the notes after the results.", "structure": {"cell": {"a": 5.467, "b": 6.409, "c": 8.585, "alpha": 71.66, "beta": 78.92, "gamma": 66.35}, "sites": [["Y", "2i", 0.0232, 0.1709, 0.118], ["Y", "2i", 0.3643, 0.4785, 0.2197], ["Y", "2i", 0.3684, 0.17, 0.6773], ["Co", "2i", 0.4509, 0.8543, 0.9793], ["In", "2i", 0.1115, 0.7412, 0.5276]], "relaxed_in": "r²SCAN", "starting_structure": "a calculated one from the Alexandria database"}, "values": {"filled_shells": {"Y 4d": {"electrons_per_atom": 2.0, "centre_eV": -1.52, "lower_mark_eV": -3.7, "upper_mark_eV": -0.3}, "Co 3d": {"electrons_per_atom": 7.9, "centre_eV": -2.05, "lower_mark_eV": -3.2, "upper_mark_eV": -0.9}, "In 5s": {"electrons_per_atom": 1.2, "centre_eV": -5.62, "lower_mark_eV": -7.0, "upper_mark_eV": -2.8}, "In 5p": {"electrons_per_atom": 2.5, "centre_eV": -1.81, "lower_mark_eV": -4.4, "upper_mark_eV": -0.4}}, "states_at_the_fermi_level_per_eV_per_atom": 0.61, "mean_states_per_eV_per_atom_in_ranges_from_the_fermi_level": {"−1.5 to 0 eV": 0.95, "−0.3 to 0 eV": 0.73, "0 to 0.3 eV": 0.56, "0 to 1.5 eV": 0.93}, "shares_at_the_fermi_level_percent": {"Y 4d": 58, "Co 3d": 15, "In 5p": 14, "In 5s": 1, "the rest": 12}, "states_at_the_fermi_level_per_eV_per_atom_of_its_element": {"Y 4d": 0.59, "Co 3d": 0.46, "In 5s": 0.025, "In 5p": 0.43}}, "ground_state": {"method": "r²SCAN", "program": "our DFT code", "energy_above_hull_meV_per_atom": 99, "magnetic_order": "antiferromagnetic"}, "notes_on_the_results": {"notes": ["Within 1.5 eV of the Fermi level the density of states, per eV and atom and averaged over about 0.1 eV, is highest (1.31) at −1.30 eV. It stays above half of that from −2.93 to −0.08 eV, which reaches beyond those 1.5 eV. Within 1.5 eV of the Fermi level it is lowest (0.51) at +0.15 eV.", "The remaining notes are on the crystal's structure and ground state.", "Against the structure on which the magnetic orders were first compared, the lowest one's relaxation strains the crystal by up to 1.0% and shifts atoms by up to 0.08 Å."]}, "run_times": {"this_property": ["Our DFT code, r²SCAN single point with density of states (20 atoms, 120 k-points, 616-point k-mesh for the density of states, spin-polarised): 7.8 min on 16 vCPUs (AMD EPYC)."]}}